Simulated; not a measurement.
{"material": "amorphous Ti₅₀Al₃₀Hf₂₀ oxide", "nominal_atomic_percent": {"Al": 10.53, "Hf": 7.02, "O": 64.91, "Ti": 17.54}, "how_its_cells_were_made": "The learned potential PET-MAD-S 1.6 cooled 6 melts of about 98 atoms (starting temperature 3400 to 3800 K) at 74 to 84 K/ps, with its pressure corrected to DFT's, to 45% of their starting temperature, and then to 300 K in a few ps. VASP, in r²SCAN+rVV10 without spin, then relaxed each glass's atoms and volume at 0 K. Springs kept the hot anions from pairing. So fast a quench leaves more disorder than a real glass has, and the composition may really crystallise or unmix.", "cell": "Number 5 of 6. One cell's values scatter about the glass's.", "atoms_in_the_cell": {"Al": 12, "Hf": 6, "O": 66, "Ti": 18}, "structure": {"method": "A learned potential's quench, last relaxed in r²SCAN+rVV10 by our DFT code.", "cubic_cell_side_angstrom": 10.448, "positions_angstrom": {"Al": [[4.89, 0.53, 7.18], [7.87, 7.21, 4.53], [0.8, 0.17, 2.71], [9.4, 0.35, 0.11], [3.24, 6.62, 4.7], [3.75, 8.74, 2.08], [9.7, 5.44, 3.29], [5.54, 2.55, 1.51], [7.16, 4.33, 3.65], [3.84, 0.58, 4.14], [6.59, 2.1, 4.88], [0.74, 7.88, 4.06]], "Hf": [[4.27, 3.94, 4.13], [4.85, 3.09, 8.79], [5.22, 6.18, 7.14], [1.92, 0.3, 9.73], [2.51, 8.29, 7.49], [9.44, 3.75, 6.13]], "O": [[1.16, 9.66, 6.73], [8.05, 3.81, 9.71], [1.89, 7.49, 5.4], [3.23, 6.44, 8.3], [3.98, 3.04, 2.22], [4.02, 5.37, 5.68], [5.72, 5.19, 2.83], [6.59, 6.01, 0.28], [5.74, 8.91, 9.92], [9.59, 7.54, 5.23], [1.43, 3.23, 2.28], [9.63, 8.75, 0.38], [5.67, 1.24, 8.83], [6.51, 6.99, 5.72], [7.03, 8.65, 1.62], [2.18, 0.73, 3.65], [0.94, 4.35, 7.31], [0.63, 6.45, 2.95], [5.81, 0.85, 1.11], [3.66, 10.08, 8.39], [3.07, 3.95, 8.44], [6.98, 3.03, 2.4], [7.04, 8.82, 4.16], [10.4, 0.41, 9.05], [6.7, 6.99, 8.36], [10.31, 9.2, 3.23], [8.91, 0.04, 6.73], [4.34, 7.95, 6.67], [1.56, 8.76, 9.31], [4.07, 7.16, 1.37], [4.7, 9.92, 3.02], [10.22, 1.5, 3.36], [0.79, 6.84, 7.94], [0.77, 0.35, 0.97], [7.96, 10.44, 9.39], [1.71, 1.56, 8.03], [0.48, 2.16, 5.92], [8.29, 2.89, 4.58], [0.16, 4.28, 4.45], [8.3, 5.4, 4.47], [2.19, 8.21, 2.7], [8.82, 5.44, 7.21], [6.09, 3.87, 4.99], [4.93, 1.92, 4.17], [4.37, 10.21, 5.62], [5.34, 3.71, 0.21], [6.43, 1.43, 6.47], [8.8, 2.48, 7.53], [9.04, 8.11, 8.3], [7.3, 0.88, 3.71], [5.97, 4.54, 8.08], [8.63, 7.02, 2.83], [3.17, 5.03, 0.69], [9.24, 2.09, 0.74], [3.25, 1.91, 10.24], [6.36, 9.6, 7.34], [1.27, 6.51, 0.15], [9.21, 4.31, 2.04], [2.63, 3.09, 5.03], [4.43, 7.72, 4.04], [8.51, 0.13, 1.8], [9.31, 5.97, 9.95], [0.95, 3.92, 10.14], [3.0, 5.5, 3.33], [4.02, 2.16, 7.07], [3.42, 9.82, 0.67]], "Ti": [[2.58, 3.29, 0.9], [5.13, 5.57, 1.14], [6.54, 10.1, 2.53], [1.09, 2.74, 4.03], [2.24, 6.42, 1.84], [8.57, 1.91, 2.63], [7.14, 8.8, 8.7], [9.58, 3.89, 0.3], [7.65, 5.52, 9.26], [5.45, 8.61, 5.19], [9.65, 7.03, 7.01], [8.84, 8.6, 2.01], [0.16, 0.61, 7.15], [2.25, 2.88, 6.97], [0.11, 7.6, 9.71], [7.76, 1.0, 7.71], [4.86, 10.39, 10.09], [1.78, 5.22, 8.79]]}}, "density": {"method": "The volume that VASP's r²SCAN+rVV10 gave after the learned potential's quench.", "known_error": "It was 4% from the measured density (root mean square) in 45 oxide glasses and dense films.", "g_per_cm3": 4.82}, "thermal_conductivity": {"method": "Calculated by the harmonic theory of Allen and Feldman, in r²SCAN+rVV10 without spin, by our plane-wave PAW DFT code. That relaxed the cell's atoms again at its volume, to 0.003 eV/Å, and found its force constants by perturbation theory, at 500 eV and Γ. They were interpolated to 4×4×4 wavevectors, with the long-ranged forces of the Born charges. A mode's diffusivity sums its couplings to the others by the heat flux, and we gave that sum's delta function a Gaussian's standard deviation of 1.3 meV, which is four spacings of the lower half of the modes. The modes have Bose–Einstein statistics, and the structure is frozen at every temperature. Anharmonicity, the long free paths of sound waves, any electrons' heat and a film's interfaces are left out.", "known_error": "It usually reads low, and it failed its check on films. For about 55 bulk oxide glasses at room temperature, it gave a median 0.8 of the measured value, and 0.65 to 1.1 for eight in ten. About a quarter of those were measured as diffusivities, which we multiplied by our own heat capacities. For 19 oxide and nitride films the median was 0.8 too, but that range was 0.5 to 1.6, and it predicted the changes between one laboratory's films no better than assuming none. In–Zn and In–Ga–Zn oxides read 0.45 to 0.75, and no oxide of Hf or Zr could be checked. Other temperatures are nearly unchecked, and the cold values can be much lower still, as Si₃N₄'s was at 100 K.", "at_300_k_w_per_m_k": 1.12, "along_x_y_and_z_at_300_k_w_per_m_k": [1.16, 1.16, 1.04], "by_temperature_w_per_m_k": {"100 K": 0.456, "150 K": 0.697, "200 K": 0.883, "250 K": 1.02, "300 K": 1.12, "400 K": 1.25, "500 K": 1.32, "600 K": 1.37}}, "dielectric_response": {"method": "Perturbation theory in r²SCAN+rVV10 by our DFT code, on a shifted 2×2×2 mesh, with the ions' part from the harmonic modes at Γ. One soft mode can dominate that part in a cell.", "known_error": "These weren't themselves checked against measurements. In 356 oxide cells both constants were a median 2% above those of a method in VASP, whose static constant erred by about 25% against measured oxides. That one was 1.6 to 1.8 times too high for five of nine films with much La or Zr, and only 0.4 to 0.6 of the four highest measured constants, those of Nb₂O₅, SrTa₂O₆, LaLuO₃ and a bismuth borate.", "electronic_dielectric_constant": 4.49, "static_dielectric_constant": 21.6, "mean_born_charges_e": {"Al": 3.14, "Hf": 5.29, "O": -2.35, "Ti": 4.75}}, "run_times": ["r²SCAN+rVV10 relaxation, perturbation theory with a field and Allen–Feldman sums in our DFT code (102 atoms): 630 s on 16 vCPUs (AMD EPYC)."]}